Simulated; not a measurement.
{"formula": "C18H32CdN6O8", "space_group": "C2", "property": "point defect", "of": {"defect": "F on O's site", "site": ["O", "4c", 0.0747, 0.2885, 0.3106]}, "method": {"name": "r²SCAN+rVV10 supercell at one k-point, searched from several starting structures in PBEsol, relaxed in VASP, given its energies by single points in our DFT code, corrected for its size, and set against HSE06's band edges", "program": "VASP 6.6.1 for the supercells' structures, with our DFT code for their energies, our DFT code for the band edges and the permittivity, and pydefect 0.10.1 for the correction", "known_error": "Twenty donors' levels were 0.15 eV from measured ones on average, but the seven deeper than 0.1 eV were 0.4 off and the worst 1.4; formation energies were 0.5 eV off for Schottky and Frenkel pairs, nearly all in halides, and a like calculation of neutral oxygen vacancies was 0.8 eV off. All those tests but the oxygen vacancies' had VASP's energies for the supercells, and not our DFT code's. The cells weren't relaxed again in our DFT code, which would usually change the energies only slightly. A capture's relaxation and emission peak are more sensitive to that."}, "notes": ["Charges from +1 to −1 were calculated, in a supercell of 130 atoms whose images lie 10.5 Å apart. There, at one mean-value k-point, away from Γ, VASP relaxed 13 defect structures with PBEsol, and then, with r²SCAN+rVV10, the best at each charge that the defect held. A relaxation stops, often at its first step in the second functional, once it is predicted to gain under 4 meV more in the first or 8 meV in the second, and that gain is counted. One that runs out of steps may have up to 50 meV left. The size correction (after Kumagai and Oba) uses a static permittivity of 3.1 to 3.9 by axis. Of three sites it is on the one that is lowest at a charge of +1, by 0.08 and 0.70 eV in PBEsol. Its other charges were started only there, and on another site its levels may differ. Of the four sites that O has, only three were calculated.", "The remaining notes are on the crystal's structure and ground state.", "The gap in r²SCAN+rVV10 is typically 20 to 30% too narrow, by our tests."], "caution": "Some of these results are doubtful; see the notes after them.", "structure": {"cell": {"a": 25.665, "b": 5.437, "c": 8.975, "beta": 107.25}, "sites": [["N", "4c", 0.045, 0, 0.9346], ["N", "4c", 0.1371, 0.5569, 0.5467], ["N", "4c", 0.154, 0.3014, 0.8255], ["H", "4c", 0.012, 0.1436, 0.6432], ["H", "4c", 0.0151, 0.8777, 0.8812], ["H", "4c", 0.0304, 0.8294, 0.6422], ["H", "4c", 0.0703, 0.0578, 0.5866], ["H", "4c", 0.0651, 0.9175, 0.0374], ["H", "4c", 0.0997, 0.854, 0.4088], ["H", "4c", 0.1123, 0.8956, 0.8612], ["H", "4c", 0.1278, 0.3761, 0.5488], ["H", "4c", 0.1485, 0.8117, 0.2111], ["H", "4c", 0.1674, 0.145, 0.7849], ["H", "4c", 0.1758, 0.6468, 0.9156], ["H", "4c", 0.1829, 0.5463, 0.307], ["H", "4c", 0.1952, 0.8384, 0.4007], ["H", "4c", 0.2334, 0.1347, 0.1544], ["H", "4c", 0.239, 0.9252, 0.0092], ["H", "4c", 0.2519, 0.3212, 0.7971], ["Cd", "2a", 0, 0.3339, 0], ["C", "4c", 0.0464, 0.0164, 0.6657], ["C", "4c", 0.0748, 0.5134, 0.2862], ["C", "4c", 0.0804, 0.0358, 0.8362], ["C", "4c", 0.1071, 0.2887, 0.8637], ["C", "4c", 0.1179, 0.6769, 0.3955], ["C", "4c", 0.1643, 0.7208, 0.3239], ["C", "4c", 0.1661, 0.6733, 0.6749], ["C", "4c", 0.1838, 0.5267, 0.8273], ["C", "4c", 0.2448, 0.4735, 0.8679], ["O", "4c", 0.0428, 0.6245, 0.1697], ["O", "4c", 0.0747, 0.2885, 0.3106], ["O", "4c", 0.0864, 0.4652, 0.9113], ["O", "4c", 0.1802, 0.8916, 0.6753]], "relaxed_in": "r²SCAN+rVV10", "starting_structure": "a measured one from the Crystallography Open Database"}, "values": {"host_band_gap_eV": 6.28, "stable_charges": [1, 0, -1], "transition_levels": [{"charges": "+1/0", "above_valence_band_eV": 3.42, "below_conduction_band_eV": 2.86}, {"charges": "0/-1", "above_valence_band_eV": 4.88, "below_conduction_band_eV": 1.41}], "formation_energy_with_fermi_level_at_valence_band_top_eV": {"+1": -0.77, "0": 2.65, "-1": 7.53}, "formation_energy_with_fermi_level_in_mid_gap_eV": 2.37, "growth_for_these_energies": {"chemical_potentials_from_elements_at_0_K_eV": {"F": -3.9, "O": -2.56}, "in_equilibrium_with": ["the phases into which the crystal would decompose, in its place", "elemental C", "solid NH₃·H₂O", "solid CH₄ from the Materials Project", "solid H₂O from the Materials Project", "solid NH₄F from the Materials Project"]}, "unpaired_electrons": {"+1": 0, "0": 1, "-1": 0}, "capture_of_a_carrier": {"charge_before": 0, "captures": "hole", "zero_phonon_line_eV": 3.42, "relaxation_energy_eV": 1.91, "mean_phonon_energy_meV": 104, "huang_rhys_factor": null, "classical_barrier_to_nonradiative_capture_eV": 0.3, "emission_peak_if_radiative_eV": 1.51, "emission_width_at_300_K_eV": 1.07}}, "ground_state": {"method": "r²SCAN+rVV10", "program": "our DFT code", "energy_above_hull_meV_per_atom": 110, "magnetic_order": "none"}, "notes_on_the_results": {"notes": ["Aligned by the mean electrostatic potential, HSE06's valence-band top lies 0.74 eV below r²SCAN+rVV10's, and its conduction-band bottom 0.47 eV above r²SCAN+rVV10's, whose gap is 5.07 eV with the supercell's settings. Unless it is said below, a deep level stays put while those edges move, so its depth changes by that edge's shift.", "The formation energies and levels are from single points in our DFT code with r²SCAN+rVV10, at the same k-point, on the structures that VASP relaxed: the perfect cell's and the defect's at charges of +1, 0 and −1. The elements' energies are our DFT code's too, as the chemical potentials are. The structures, the spins, the orbitals that decide which states count and the relaxation that follows a capture are VASP's. So are r²SCAN's own gap and band edges above, and the energy by which the perfect crystal traps a carrier, which therefore compares only roughly with the energies here.", "At a charge of +1, it has 1 C at 1.37 Å, where O had 1 C at 1.24 Å, and lies 0.4 Å off the site. At a charge of 0, with one unpaired electron and 83% of the atoms' spin on one C and one O, it has 1 C at 1.48 Å, where O had 1 C at 1.24 Å, and lies 0.3 Å off the site. At a charge of −1, it has 3 H at 2.15 to 2.50 Å and 1 Cd at 2.21 Å, where O had 1 C at 1.24 Å (of which 1 C is now 2.64 Å away), and lies 0.8 Å off the site, and one C atom has moved 1.0 Å away from the defect's site.", "By these energies the crystal can't form from H₂, N₂ and O₂ at 1000 K and 1 bar (−0.71 eV for H, −1.03 eV for N and −1.10 eV for O), so, of the growths that its competing phases allow, the one that needs the least of those gases is taken, whether or not it is the best. These energies put the crystal 110 meV per atom above its competing phases of other formulas, so it is taken as level with them, which narrows the chemical potentials' range or fixes them.", "At a charge of 0 the defect can capture a hole from the valence-band top, which frees 3.42 eV. The atoms then move, by 5.0 amu^½ Å in mass-weighted distance, and give 1.91 eV to phonons, so the emission peaks at 1.51 eV. Of that relaxation, 0.25 eV is the correction for the cell's size, mostly for the ions' polarisation beyond it. The motion and its forces are only those within the cell. By the forces that set off that motion, the phonons' mean energy is 104 meV, and so the Huang–Rhys factor is 18. That makes the band 1.05 eV wide at half its height in the cold, and 1.07 eV at 300 K. The two states' parabolas cross 0.30 eV up, which is the classical barrier to capture without light. Any error in HSE06's gap passes into these energies. Stiff modes rule the phonons' mean energy, and far softer ones the atoms' motion, so that Huang–Rhys factor can't be trusted. The hole is taken from its band's edge, though by this method it first traps itself in this crystal, by 0.93 eV, which would lower the zero-phonon line by as much. In our tests in GaN, this method's emission peaks were 0.15 to 0.9 eV too low.", "With the Fermi level less than 0.77 eV above the valence-band top its energy is below zero, so it would form until it had pushed the Fermi level back. No growth is in equilibrium with so unstable a crystal. Its own atoms' chemical potentials are on average 0.11 eV higher than those that are used, and one element's may be many times that, which would shift the formation energies, but not the levels.", "Only the nearest neighbours are listed, so longer bonds may be left out. HSE06 often makes so wide a gap too narrow, by a few tenths of an eV or, in the widest, by over 2 eV, so levels may lie further from one edge or both than is given, and one just inside the true gap may be missed. The edges' error also passes into the formation energies of charged states, and of those with a shallow or localised carrier."]}, "run_times": {"this_property": ["Our DFT code, r²SCAN single point, 2 runs (65 atoms): 12 s (15 k-points) and 27 s (80 k-points) on 16 vCPUs (AMD EPYC).", "Our DFT code, r²SCAN single point with band energies, 3 runs (65 atoms, 15 k-points): from 21 s (bands at 25 k-points) to 44 s (bands at 44 k-points) on 16 vCPUs (AMD EPYC), summing to 95 s.", "Our DFT code, HSE06 single point with band energies (65 atoms, 15 k-points, bands at 5 k-points): 6.6 min on 16 vCPUs (AMD EPYC).", "Our DFT code, r²SCAN single point with band energies (65 atoms, 36 k-points, bands at 4 k-points): 17 s on 16 vCPUs (AMD EPYC).", "Our DFT code, r²SCAN DFPT Γ-point phonons, permittivity and Born charges with their ground state (65 atoms, 15 k-points, further k-points of its own for the field's response): 3.5 min on 16 vCPUs (AMD EPYC).", "pydefect, finite-size charge corrections, 14 runs: 1 to 3 s each on 4 vCPUs, summing to 30 s.", "Our DFT code, r²SCAN+rVV10 single point, 4 runs (130 atoms, 1 k-point): from 29 s (charged cell) to 74 s (spin-polarised) on 4 vCPUs (Intel Xeon), summing to 2.9 min.", "Our DFT code, r²SCAN+rVV10 single point with band energies (65 atoms, 36 k-points, bands at 4 k-points): 60 s on 4 vCPUs (Intel Xeon).", "Its runs, timed or not, include those on the perfect crystal, and any on an element, but not those behind its hull of competing phases."]}}